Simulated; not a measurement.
{"formula": "Ca4Al2Si2O11", "space_group": "C2", "property": "electric field gradients and quadrupole couplings", "method": {"name": "r²SCAN", "program": "dft", "known_error": "In our tests on 74 crystals, 83 quadrupole couplings of various elements lay typically 10% from the measured ones, and within 25% four times in five, though small ones can be far off."}, "notes": ["The gradients are for atoms at rest. Vzz is the tensor's principal value of largest size. A coupling is the size of eQVzz/h, for the isotope's tabulated quadrupole moment Q (Stone, IAEA, INDC(NDS)-0833, 2021). A site's number counts its element's sites in the structure's order.", "The remaining notes are on the crystal's structure and ground state.", "The gap in r²SCAN is typically 20 to 30% too narrow, by our tests."], "caution": "Some of these results are doubtful; see the notes after them.", "structure": {"cell": {"a": 9.146, "b": 5.206, "c": 9.126, "beta": 109.53}, "sites": [["Ca", "2a", 0, 0, 0], ["Ca", "2b", 0, 0.5685, 0.5], ["Ca", "4c", 0.2382, 0.5062, 0.2215], ["Al", "4c", 0.1277, 0.507, 0.8793], ["Si", "4c", 0.1095, 0.0158, 0.3389], ["O", "2a", 0, 0.5335, 0], ["O", "4c", 0.0163, 0.7932, 0.7536], ["O", "4c", 0.0203, 0.2895, 0.2811], ["O", "4c", 0.1662, 0.9541, 0.5194], ["O", "4c", 0.2248, 0.225, 0.9906], ["O", "4c", 0.2483, 0.9958, 0.2623]], "relaxed_in": "r²SCAN", "starting_structure": "a calculated one from the Materials Cloud three-dimensional crystals database, as copied in the data set Massive Atomic Diversity"}, "values": {"sites": {"Ca1": {"Vzz_1e21_V_per_m2": 3.55, "asymmetry": 0.34, "isotope": "43Ca", "quadrupole_coupling_size_MHz": 3.5, "highest_NQR_line_MHz": 0.742}, "Ca2": {"Vzz_1e21_V_per_m2": 1.89, "asymmetry": 0.75, "isotope": "43Ca", "quadrupole_coupling_size_MHz": 1.86, "highest_NQR_line_MHz": 0.375}, "Ca3": {"Vzz_1e21_V_per_m2": -5.04, "asymmetry": 0.34, "isotope": "43Ca", "quadrupole_coupling_size_MHz": 4.98, "highest_NQR_line_MHz": 1.05}, "Al": {"Vzz_1e21_V_per_m2": -0.5, "asymmetry": 0.87, "Vzz_axis": "towards a neighbouring O", "isotope": "27Al", "quadrupole_coupling_size_MHz": 1.78, "highest_NQR_line_MHz": 0.482}, "Si": {"Vzz_1e21_V_per_m2": -3.73, "asymmetry": 0.35}, "O1": {"Vzz_1e21_V_per_m2": 3.72, "asymmetry": 0.12, "isotope": "17O", "quadrupole_coupling_size_MHz": 2.3, "highest_NQR_line_MHz": 0.689}, "O2": {"Vzz_1e21_V_per_m2": 5.79, "asymmetry": 0.12, "isotope": "17O", "quadrupole_coupling_size_MHz": 3.59, "highest_NQR_line_MHz": 1.07}, "O3": {"Vzz_1e21_V_per_m2": 5.86, "asymmetry": 0.27, "isotope": "17O", "quadrupole_coupling_size_MHz": 3.63, "highest_NQR_line_MHz": 1.07}, "O4": {"Vzz_1e21_V_per_m2": 4.0, "asymmetry": 0.35, "isotope": "17O", "quadrupole_coupling_size_MHz": 2.48, "highest_NQR_line_MHz": 0.727}, "O5": {"Vzz_1e21_V_per_m2": 3.88, "asymmetry": 0.17, "isotope": "17O", "quadrupole_coupling_size_MHz": 2.4, "highest_NQR_line_MHz": 0.717}, "O6": {"Vzz_1e21_V_per_m2": 5.71, "asymmetry": 0.12, "isotope": "17O", "quadrupole_coupling_size_MHz": 3.53, "highest_NQR_line_MHz": 1.06}}}, "ground_state": {"method": "r²SCAN", "program": "dft", "energy_above_hull_meV_per_atom": 34, "magnetic_order": "none"}, "notes_on_the_results": {"notes": ["By Löwdin's projections, Al's p orbital along the axis of Vzz holds 0.45 electrons, and the two across it 0.45 each on average. These counts move charge from anions to cations, so they compare only between sites with like neighbours, and to about 0.03 electron. So small an imbalance says little about the gradient.", "Where the asymmetry is near 1, Vzz's sign and axis say little."]}, "run_times": {"this_property": ["r²SCAN single point with electric field gradients (19 atoms, 192 k-points): 9 s on 16 vCPUs (AMD EPYC).", "r²SCAN single point (19 atoms, 192 k-points): 20 s on 16 vCPUs (AMD EPYC).", "Together these used 7.7 vCPU-minutes."]}}